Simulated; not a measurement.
{"formula": "MgFe2O4", "space_group": "Fd-3m", "property": "Raman spectrum", "method": {"name": "harmonic modes at Γ, from force constants by displacements in r²SCAN+U", "program": "The DFT code, with our own scripts for the modes and their symmetries", "known_error": "In our tests on 11 magnets with a gap, ten of them with a U, half of 62 measured Raman lines were met within 1.2%, and nine in ten within 3.8%."}, "notes": ["Only a few kinds of bond are examined in naming a mode's motion, so it may also stretch others.", "The magnetic order has less symmetry than the atoms, and the modes are averaged over its domains, so any splitting that it causes is left out.", "Scattering by magnons is left out.", "The remaining notes are on the crystal's structure and ground state.", "A real form can lie above another if it is made at high pressure or temperature. DFT can also misrank two forms, as r²SCAN puts rutile above anatase, and hcp Co above bcc.", "In our tests on oxides, the gap in r²SCAN with a U missed measured ones by 0.5 eV on average, and was about as often too wide as too narrow.", "r²SCAN+U can choose the wrong magnetic order, or give one to a crystal that really has none."], "values": {"lines_allowed_by_symmetry": 5, "strongest_line_cm-1": null, "strongest_line_percent_of_area": null, "strongest_line_efficiency_1e-9_per_cm_per_sr": null, "total_efficiency_1e-9_per_cm_per_sr": null, "lines": [{"frequency_cm-1": 287, "symmetry": "T2g", "kinetic_energy_and_motion": "Mg 71%, O 29%"}, {"frequency_cm-1": 350, "symmetry": "Eg", "kinetic_energy_and_motion": "O 100%; stretches Fe–O"}, {"frequency_cm-1": 500, "symmetry": "T2g", "kinetic_energy_and_motion": "O 75%, Mg 25%; stretches Mg–O and Fe–O"}, {"frequency_cm-1": 583, "symmetry": "T2g", "kinetic_energy_and_motion": "O 95%"}, {"frequency_cm-1": 660, "symmetry": "A1g", "kinetic_energy_and_motion": "O 100%"}], "optical_modes_by_where_symmetry_allows_them": {"Raman": "A1g + Eg + 3T2g", "infrared": "4T1u", "neither Raman nor infrared": "2A2u + 2Eu + T1g + 2T2u"}}, "structure": {"origin_choice": 2, "cell": {"a": 8.468}, "sites": [["Mg", "8a", 0.125, 0.125, 0.125], ["Fe", "16d", 0.5, 0.5, 0.5], ["O", "32e", 0.26, 0.26, 0.26]], "relaxed_in": "r²SCAN+U (U = 2.5 eV on Fe)", "starting_structure": "a calculated one from the Materials Project"}, "ground_state": {"method": "r²SCAN+U", "program": "dft", "energy_above_hull_meV_per_atom": 44, "magnetic_order": "antiferromagnetic"}, "notes_on_the_results": {"notes": ["The lines' areas aren't calculated. The DFT code gives a magnet's only in a GGA, and in PBEsol without a U this one has no gap, or almost none.", "A separate calculation of its harmonic spectrum, by frozen waves, found no imaginary mode at its own wavevectors.", "The remaining notes are on the crystal's structure and ground state.", "The crystal lies 44 meV per atom above another structure of this formula, one from the Materials Project in space group P4_122."]}, "run_times": {"this_property": ["r²SCAN+U finite-difference Γ-point phonons with their ground state (28 atoms, 64 k-points, spin-polarised): 22 min on 16 vCPUs (AMD EPYC).", "PBEsol single point (28 atoms, 36 k-points, spin-polarised): 25 s on 4 vCPUs (Intel Xeon).", "Together these used 5.9 vCPU-hours."]}}